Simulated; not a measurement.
{"material": "amorphous SiO₂/largely crystalline HfO₂ with an oxide layer of 75% C and 25% Al", "family": "dipole layers between amorphous silica and largely crystalline hafnia", "design": {"dopant": "C", "codopant": "Al", "share": 25}, "added_cations_1e14_per_cm2": {"Al": 1.81, "C": 5.44}, "method": "Learned potentials made this structure. NEP89 quenched the two films, and PET-MAD relaxed them, and then, with every mass set to 25 u, melted the middle of the stack at 5000 K, held it at 3200 K for 4.5 ps, cooled it to 1400 K in 9 ps and then to 100 K, and relaxed it. r²SCAN at 500 eV (PAW, Γ point, dipole correction) then relaxed it for up to 12 steps, towards 0.12 eV/Å. Atoms tagged 0 stayed where the potentials put them, and those tagged 2 moved as one body. The undoped stacks' and crystalline oxides' values were calculated beforehand in the DFT code, with the same PAW files. A threshold shift is the vacuum step of a blank, which is the same stack with a layer of HfO₂, less this stack's. In trials with C alone, no chain of bonds joined the silica to the hafnia in 12 of 16 cells. The shift of such a cell is that of two separate faces with the oxide between them, and not of a bonded gate stack. About half of the carbon was free CO₂.", "check_against_measurements": "This method missed its check: for six elements, differences between mean shifts were 0.32 V off, where 0.25 was allowed and predicting no change gives 0.44. That supports a large change's direction, and not its size. The other quantities are unchecked. Measured with Al alone, in other stacks: +40 mV for each 10¹⁴/cm² (Suarez-Segovia et al., IEEE Electron Device Letters), and +0.12 V for 0.56 nm of its oxide (Zheng et al., IEEE Transactions on Electron Devices, 2022). No measured shift was compared for C.", "limits": "There is no silicon channel, gate metal or fixed charge, and the layer was put at the interface by hand. The potentials have no explicit long-range electrostatics. PET-MAD's energies favour large dipoles more than r²SCAN's do, so it probably exaggerates differences between layers. The slab's free faces can set its gap. The melt's height is fixed by an assumed volume for each oxide, which the added thickness mostly repeats.", "note": "This is one small glass. Its step scatters from glass to glass by 0.6 to 1.2 V, depending on the layer, so only the mean of many is a prediction. A state's shares are as the DFT code divides it among the atoms, and another division would give other shares.", "zero_of_the_shifts": "The blank only adds HfO₂ to HfO₂, which should shift nothing, yet its vacuum step lies 0.26 ± 0.05 V from that of the stack with no layer, for an unknown cause. So the zero of these shifts is unsure by about that much, and those from the blank were mostly more negative than the measured ones.", "threshold_shift_of_all_cells_V": {"mean": -0.354, "standard_error": 0.119, "cells": 121, "mean_from_the_stack_with_no_layer": -0.088}, "r2SCAN": {"vacuum_step_hafnia_less_silica_eV": -0.774, "slab_gap_eV": 4.385, "highest_filled_state_shares": {"O": 0.94, "Si": 0.0, "Hf": 0.03, "C": 0.0, "Al": 0.03}, "lowest_empty_state_shares": {"O": 0.39, "Si": 0.0, "Hf": 0.61, "C": 0.0, "Al": 0.0}, "threshold_shift_V": -1.017, "largest_force_left_eV_per_angstrom": 0.894, "dopants": {"Al": {"effective_coordination_number": 3.63, "oxygen_bond_angstrom": 1.744, "share_of_its_oxygens_on_Si": 0.29, "share_of_its_oxygens_on_Hf": 0.29}, "C": {"effective_coordination_number": 2.33, "oxygen_bond_angstrom": 1.2, "share_of_its_oxygens_on_Si": 0.0, "share_of_its_oxygens_on_Hf": 0.36}}, "Si_O_Si_bridges": 47, "oxygens_on_one_Si": 2, "O_O_bonds": 0}, "structure_from_the_learned_potentials": {"cell_angstrom": [10.5, 10.5, 30.0], "elements": "O O Si O Si O Si O O O O Si O Si O O Si O O O O O O Si O O O O Si O O O Si Si Si O O Si O O Si O Si O O Si Si O O Si O Si Si O Si Si O O O O O O O O O O O Si O O Si Si Hf O O Hf O Hf Hf O O O O O O Hf O Hf O O O O O Hf Hf O Hf Hf O O Hf Hf O O Hf Hf Hf O O Hf O Hf O O O O O O Hf Hf O O O Hf O Hf O O O O O O O O O O O O Hf O O O Hf Hf C O O C C O Al O O O O Al O C O O O O C C O O O", "tags": "11100011000100101010111111001111011110100100110001010000101110011011010122222211221222221121222212211121121121211122221212121121112111112112112111111111111111111111111", "positions_angstrom": [[7.352, 2.936, 10.46], [2.7, 1.648, 12.742], [0.742, 6.368, 11.22], [10.055, 2.446, 9.073], [4.059, 4.326, 6.123], [10.076, 6.903, 7.914], [4.477, 6.83, 10.759], [7.967, 1.545, 12.536], [9.13, 8.247, 6.036], [6.52, 6.773, 7.877], [8.006, 0.011, 5.968], [3.643, 9.729, 11.507], [5.602, 4.932, 6.057], [1.937, 6.441, 5.815], [1.258, 7.186, 9.858], [5.473, 0.71, 6.705], [6.718, 5.641, 11.998], [7.048, 4.171, 8.109], [7.513, 6.97, 12.478], [9.766, 10.467, 7.821], [8.958, 0.428, 10.286], [5.414, 7.798, 9.854], [4.003, 0.206, 10.227], [3.181, 1.503, 9.586], [3.726, 3.039, 9.807], [1.79, 6.497, 12.412], [3.003, 5.303, 5.277], [2.064, 6.485, 7.44], [9.01, 0.45, 11.891], [7.071, 4.211, 12.709], [1.494, 4.148, 8.885], [5.141, 6.009, 11.996], [3.913, 1.186, 6.549], [8.504, 7.929, 11.58], [7.673, 4.262, 9.573], [4.51, 10.308, 12.743], [3.593, 5.73, 9.942], [9.46, 9.825, 6.331], [7.012, 5.473, 10.406], [7.665, 1.368, 8.162], [1.809, 9.397, 6.072], [7.992, 8.047, 10.024], [6.841, 5.403, 7.054], [6.835, 9.361, 8.081], [8.635, 9.408, 12.279], [0.077, 3.929, 9.615], [6.793, 7.977, 8.936], [0.389, 10.054, 5.547], [3.007, 0.001, 5.84], [4.292, 1.391, 13.171], [3.948, 2.685, 5.83], [3.093, 4.394, 9.12], [1.074, 7.456, 8.275], [0.328, 6.162, 5.51], [9.141, 1.09, 8.837], [9.542, 6.713, 6.388], [0.014, 0.935, 12.356], [3.537, 4.511, 7.603], [1.721, 1.496, 10.333], [5.395, 2.22, 12.272], [0.464, 4.736, 11.028], [3.166, 1.264, 7.995], [1.465, 8.93, 7.635], [6.316, 8.677, 17.75], [2.034, 9.85, 11.707], [2.218, 7.992, 5.31], [9.897, 7.159, 11.606], [6.918, 2.701, 12.028], [8.254, 5.712, 6.274], [9.197, 4.717, 9.315], [6.946, 0.243, 7.211], [1.552, 0.894, 11.852], [9.856, 8.844, 24.286], [2.852, 2.347, 22.717], [8.101, 4.751, 24.713], [8.104, 0.937, 23.198], [9.85, 2.349, 22.714], [4.603, 0.937, 23.201], [4.268, 5.116, 18.565], [8.104, 1.007, 21.045], [2.852, 7.595, 22.701], [1.104, 9.989, 24.718], [5.06, 8.882, 20.411], [8.107, 9.993, 24.719], [9.854, 5.068, 22.898], [6.354, 8.846, 24.29], [6.352, 10.322, 22.908], [1.105, 6.183, 23.181], [10.315, 1.562, 18.661], [9.712, 2.555, 16.04], [4.6, 9.992, 24.723], [7.639, 8.854, 20.428], [9.859, 7.595, 22.698], [2.854, 3.6, 24.299], [6.353, 3.604, 24.294], [8.101, 2.307, 24.67], [2.922, 2.278, 20.539], [9.852, 3.601, 24.296], [9.855, 10.322, 22.902], [1.966, 2.23, 16.075], [1.121, 10.351, 18.789], [8.342, 4.999, 19.043], [4.605, 2.305, 24.674], [4.588, 6.398, 21.106], [6.312, 7.261, 20.522], [1.104, 0.936, 23.196], [9.809, 2.11, 20.575], [1.112, 6.755, 20.977], [1.103, 7.547, 24.656], [9.55, 7.888, 20.618], [1.104, 4.745, 24.714], [1.069, 5.424, 19.312], [1.17, 3.629, 20.209], [10.216, 9.478, 19.83], [6.354, 5.068, 22.893], [8.106, 7.553, 24.652], [6.349, 2.348, 22.714], [2.855, 5.065, 22.9], [3.1, 7.837, 20.639], [8.104, 6.186, 23.179], [2.92, 6.498, 19.132], [4.605, 4.75, 24.715], [4.05, 3.771, 19.957], [2.853, 8.844, 24.289], [1.124, 1.174, 21.073], [6.322, 0.064, 20.47], [1.099, 2.302, 24.671], [8.851, 3.82, 20.428], [2.32, 4.438, 17.918], [4.599, 1.047, 21.05], [6.356, 7.598, 22.7], [10.138, 4.403, 18.069], [5.175, 2.779, 17.604], [2.5, 1.626, 18.598], [2.991, 7.419, 16.515], [2.516, 9.425, 19.78], [4.607, 7.552, 24.652], [8.341, 6.11, 16.527], [3.726, 1.552, 16.518], [2.853, 10.32, 22.905], [8.073, 6.315, 21.003], [6.291, 5.834, 18.986], [4.604, 6.184, 23.179], [1.008, 2.909, 17.648], [1.972, 4.17, 13.91], [6.304, 1.211, 18.73], [3.734, 8.065, 11.65], [9.114, 6.453, 15.722], [6.583, 8.644, 16.619], [9.765, 6.564, 19.119], [2.369, 9.056, 16.018], [4.406, 5.725, 16.507], [3.773, 6.615, 14.569], [7.243, 3.206, 18.298], [4.539, 1.691, 14.712], [2.726, 7.54, 13.41], [3.092, 4.14, 13.624], [9.139, 1.563, 15.819], [8.566, 0.591, 15.606], [3.631, 10.174, 16.541], [9.865, 6.8, 14.922], [1.043, 9.516, 17.062], [3.717, 6.591, 15.86], [6.265, 2.415, 18.23], [6.86, 8.604, 15.499], [2.19, 8.866, 14.313], [0.854, 4.211, 14.216]]}, "structure_after_r2SCAN": {"cell_angstrom": [10.5, 10.5, 30.0], "elements": "O O Si O Si O Si O O O O Si O Si O O Si O O O O O O Si O O O O Si O O O Si Si Si O O Si O O Si O Si O O Si Si O O Si O Si Si O Si Si O O O O O O O O O O O Si O O Si Si Hf O O Hf O Hf Hf O O O O O O Hf O Hf O O O O O Hf Hf O Hf Hf O O Hf Hf O O Hf Hf Hf O O Hf O Hf O O O O O O Hf Hf O O O Hf O Hf O O O O O O O O O O O O Hf O O O Hf Hf C O O C C O Al O O O O Al O C O O O O C C O O O", "tags": "11100011000100101010111111001111011110100100110001010000101110011011010122222211221222221121222212211121121121211122221212121121112111112112112111111111111111111111111", "positions_angstrom": [[7.384, 2.957, 10.461], [2.699, 1.713, 12.635], [0.709, 6.332, 11.199], [10.055, 2.446, 9.073], [4.059, 4.326, 6.123], [10.076, 6.903, 7.914], [4.467, 6.843, 10.718], [7.946, 1.543, 12.528], [9.13, 8.247, 6.036], [6.52, 6.773, 7.877], [8.006, 0.011, 5.968], [3.6, 9.739, 11.52], [5.602, 4.932, 6.057], [1.937, 6.441, 5.815], [1.236, 7.168, 9.854], [5.473, 0.71, 6.705], [6.71, 5.655, 11.988], [7.048, 4.171, 8.109], [7.491, 6.99, 12.476], [9.766, 10.467, 7.821], [8.948, 0.43, 10.281], [5.405, 7.815, 9.831], [3.972, 0.199, 10.224], [3.166, 1.499, 9.582], [3.707, 3.038, 9.81], [1.797, 6.394, 12.345], [3.003, 5.303, 5.277], [2.064, 6.485, 7.44], [9.002, 0.463, 11.885], [7.056, 4.227, 12.699], [1.486, 4.172, 8.88], [5.133, 6.021, 11.948], [3.913, 1.186, 6.549], [8.499, 7.937, 11.587], [7.686, 4.278, 9.566], [4.478, 10.339, 12.733], [3.591, 5.741, 9.907], [9.46, 9.825, 6.331], [7.038, 5.492, 10.402], [7.665, 1.368, 8.162], [1.809, 9.397, 6.072], [7.986, 8.056, 10.031], [6.841, 5.403, 7.054], [6.835, 9.361, 8.081], [8.648, 9.417, 12.278], [0.064, 3.928, 9.589], [6.793, 7.977, 8.936], [0.389, 10.054, 5.547], [3.007, 0.001, 5.84], [4.265, 1.436, 13.121], [3.948, 2.685, 5.83], [3.086, 4.392, 9.116], [1.074, 7.456, 8.275], [0.328, 6.162, 5.51], [9.141, 1.09, 8.837], [9.542, 6.713, 6.388], [-0.003, 0.978, 12.328], [3.537, 4.511, 7.603], [1.685, 1.491, 10.276], [5.393, 2.24, 12.231], [0.397, 4.706, 11.016], [3.166, 1.264, 7.995], [1.465, 8.93, 7.635], [6.12, 8.652, 17.433], [1.996, 9.881, 11.697], [2.218, 7.992, 5.31], [9.882, 7.142, 11.614], [6.92, 2.717, 12.02], [8.254, 5.712, 6.274], [9.2, 4.726, 9.245], [6.946, 0.243, 7.211], [1.526, 0.93, 11.811], [9.535, 8.566, 23.957], [2.531, 2.069, 22.388], [7.78, 4.473, 24.384], [7.783, 0.659, 22.869], [9.529, 2.071, 22.385], [4.282, 0.659, 22.872], [3.974, 4.85, 18.388], [7.776, 0.739, 20.705], [2.531, 7.316, 22.372], [0.783, 9.711, 24.389], [4.746, 8.603, 20.036], [7.786, 9.715, 24.39], [9.533, 4.789, 22.569], [6.033, 8.568, 23.961], [6.031, 10.043, 22.58], [0.784, 5.904, 22.852], [10.005, 1.266, 18.352], [9.29, 2.068, 15.762], [4.279, 9.714, 24.394], [7.338, 8.583, 20.129], [9.538, 7.317, 22.369], [2.533, 3.322, 23.97], [6.032, 3.325, 23.965], [7.78, 2.029, 24.341], [2.61, 1.991, 20.249], [9.531, 3.323, 23.967], [9.534, 10.043, 22.573], [1.631, 1.95, 15.795], [0.848, 10.089, 18.55], [8.016, 4.76, 18.743], [4.284, 2.027, 24.345], [4.263, 6.115, 20.749], [6.001, 7.009, 20.223], [0.783, 0.658, 22.867], [9.48, 1.846, 20.252], [0.788, 6.461, 20.657], [0.782, 7.268, 24.328], [9.239, 7.61, 20.293], [0.783, 4.467, 24.385], [0.754, 5.147, 18.978], [0.821, 3.331, 19.853], [9.89, 9.164, 19.442], [6.033, 4.79, 22.564], [7.785, 7.274, 24.323], [6.028, 2.07, 22.385], [2.534, 4.787, 22.571], [2.771, 7.556, 20.315], [7.783, 5.908, 22.85], [2.561, 6.254, 18.79], [4.284, 4.471, 24.386], [3.689, 3.545, 19.798], [2.532, 8.565, 23.96], [0.796, 0.893, 20.744], [6.003, -0.205, 20.12], [0.778, 2.024, 24.342], [8.547, 3.559, 20.101], [2.049, 4.133, 17.626], [4.292, 0.769, 20.722], [6.035, 7.32, 22.371], [9.828, 4.146, 17.71], [4.843, 2.712, 17.49], [2.212, 1.378, 18.304], [3.243, 7.354, 16.362], [2.211, 9.227, 19.629], [4.286, 7.274, 24.323], [7.802, 5.714, 16.416], [3.433, 1.475, 16.366], [2.532, 10.042, 22.576], [7.77, 6.04, 20.668], [5.986, 5.562, 18.715], [4.283, 5.906, 22.85], [0.672, 2.637, 17.366], [1.288, 4.112, 14.128], [5.96, 1.016, 18.415], [3.707, 8.065, 11.616], [8.704, 6.212, 15.859], [6.036, 8.6, 16.281], [9.457, 6.297, 18.783], [2.412, 8.905, 15.873], [4.26, 5.395, 16.315], [3.81, 6.416, 14.397], [6.998, 2.948, 17.973], [4.434, 1.77, 14.658], [2.786, 7.4, 13.309], [2.435, 4.104, 13.995], [8.649, 1.1, 15.859], [7.997, 0.151, 15.92], [3.595, 10.108, 16.354], [9.563, 6.73, 15.297], [1.014, 9.218, 16.857], [3.761, 6.389, 15.69], [5.964, 2.237, 17.982], [5.997, 8.509, 15.135], [2.21, 8.708, 14.184], [0.133, 4.141, 14.274]]}, "run_times": ["melt and quench of 2 cells with the learned potential PET-MAD, 64 runs (167 atoms): 2,160 to 5,905 s each on 4 vCPUs (AMD EPYC, Intel Xeon).", "r²SCAN relaxation, 125 runs (167 atoms): 148 to 845 s each on 16 vCPUs (AMD EPYC, Intel Xeon).", "HSE06 single point, 4 runs (167 atoms): 375 to 515 s each on 16 vCPUs (AMD EPYC)."]}